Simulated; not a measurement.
{"formula": "Y3Au4Sn2Si2", "space_group": "Immm", "property": "plasma frequency and Fermi velocity", "method": {"name": "r²SCAN", "program": "The DFT code and BoltzTraP2 26.3.1", "known_error": "In our tests on 28 metals, its plasma frequencies missed the measured ones by 13% in the median and were mostly too high, most of all in the magnets Fe and FeSn, at 1.7 and 2.6 times the measured."}, "notes": ["BoltzTraP2 interpolated the bands from 1173 irreducible k-points. The sums over the Fermi surface are at 300 K, without spin–orbit coupling. The plasma frequency is Drude's, unscreened. All electrons are taken to have one mean free path λ, which isn't calculated. Correlations that make electrons heavier are left out."], "structure": {"cell": {"a": 4.413, "b": 7.042, "c": 14.958}, "sites": [["Y", "2a", 0, 0, 0], ["Y", "4j", 0.5, 0, 0.3792], ["Au", "8l", 0, 0.3004, 0.3501], ["Sn", "4i", 0, 0, 0.2204], ["Si", "4h", 0, 0.1705, 0.5]], "relaxed_in": "r²SCAN", "starting_structure": "a calculated one from the Open Quantum Materials Database"}, "values": {"plasma_frequency_eV": 2.7, "rms_fermi_velocity_1e5_m_per_s": 4.71, "resistivity_times_mean_free_path_1e-16_ohm_m2": 37.2, "lowest_plasma_frequency_eV": 1.74, "highest_plasma_frequency_eV": 3.93, "resistivity_times_mean_free_path_along_best_axis_1e-16_ohm_m2": 19.7, "resistivity_times_mean_free_path_along_worst_axis_1e-16_ohm_m2": 73.3}, "ground_state": {"method": "r²SCAN", "program": "dft", "energy_above_hull_meV_per_atom": 39, "magnetic_order": "none"}, "notes_on_the_results": {"notes": ["The plasma frequency is 3.93 eV along a, 1.86 along c and 1.74 along b, with a root mean square of 2.70. On their own k-mesh, these sums have 0.27 states per eV and atom at the Fermi level.", "The resistivity times λ is 19.7 × 10⁻¹⁶ Ω m² along a, 61.9 along c and 73.3 along b, with a harmonic mean of 37.2."]}, "run_times": {"this_property": ["r²SCAN single point with band energies, 7 runs (11 atoms, 192 k-points): from 12 s (bands at 77 k-points) to 45 s (bands at 1,173 k-points) on 16 vCPUs (AMD EPYC), summing to 2.8 min.", "BoltzTraP2, band interpolation and Boltzmann transport, 4 runs (11 atoms, 5 bands): from 3 s (77 irreducible k-points) to 8 s (1,173 irreducible k-points) on 4 vCPUs (Intel Xeon), summing to 19 s.", "Together these used 46 vCPU-minutes."]}}